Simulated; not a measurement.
{"formula": "EuPdGe3", "space_group": "I4mm", "property": "Mössbauer parameters", "of": {"nucleus": "151Eu"}, "method": {"name": "r²SCAN", "program": "dft", "known_error": "In our tests its isomer shifts missed 26 measured ones by 1.3 mm/s on average, of a range of 14."}, "notes": ["The parameters are for atoms at rest. Velocities are for the γ ray of 21.54 keV. The coupling is eQVzz, for the ground level's tabulated quadrupole moment Q of +903 mb (Stone, IAEA, INDC(NDS)-0833, 2021).", "The isomer shift is against EuF₃, from the density at the nucleus by a straight line that is fitted to the measured shifts of 26 sites. It spreads the shifts of Eu(II) about half as widely again as they are measured. For Eu(III) it has held only in oxides and a fluoride. Beside Cl and Br, r²SCAN left that ion partly divalent, and its shift 4 mm/s too low. We haven't compared this nucleus's calculated couplings with measured ones.", "Spin–orbit coupling is left out, which can move the gradients at and beside Eu. In our tests it moved some heavy elements' by next to nothing, and Bi's in Bi₂Se₃ by over half.", "The gradients are those of the magnetic state, whose order, uneven filling of the orbitals or slight distortion can give a site a gradient or an asymmetry that the structure's symmetry forbids.", "In a metal, Eu that is really trivalent or of intermediate valence can come out too nearly divalent, with a shift that is several mm/s too low.", "The remaining notes are on the crystal's structure and ground state.", "r²SCAN puts Eu's filled 4f levels too high, which narrows the gap of a compound of divalent Eu or closes it, and its volume can be 5% too small.", "r²SCAN can choose the wrong magnetic order in a metal."], "caution": "Some of these results are doubtful; see the notes after them.", "structure": {"cell": {"a": 4.463, "c": 10.09}, "sites": [["Eu", "2a", 0, 0, 0], ["Pd", "2a", 0, 0, 0.3513], ["Ge", "2a", 0, 0, 0.5948], ["Ge", "4b", 0, 0.5, 0.2416]], "relaxed_in": "r²SCAN", "starting_structure": "a calculated one from the Materials Project"}, "values": {"sites": {"Eu": {"isomer_shift_mm_per_s": -10.9, "quadrupole_coupling_mm_per_s": 2.05, "Vzz_1e21_V_per_m2": 1.63, "asymmetry": 0, "Vzz_axis": "along c (towards a neighbouring Pd)"}}}, "ground_state": {"method": "r²SCAN", "program": "dft", "energy_above_hull_meV_per_atom": 0, "magnetic_order": "antiferromagnetic"}, "notes_on_the_results": {"notes": ["At Eu, a coarser mesh of k-points changes the quadrupole coupling by 0.13 mm/s.", "No hyperfine field is given, since in our tests at Eu and Gd its contact part was 3 to 8 times the whole measured field."]}, "run_times": {"this_property": ["r²SCAN single point with electric field gradients, 2 runs (10 atoms, spin-polarised): 62 s (968 k-points) and 1.9 min (1,960 k-points) on 16 vCPUs (AMD EPYC)."]}}